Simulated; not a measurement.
{"film": "Ni2Si", "face": "δ-Ni₂Si(100)", "precursor": "Ni(iPr-amd)2", "co_reactants": ["SiH3Cl"], "abbreviations": {"HiPr-amd": "N,N'-diisopropylacetamidine, C8H18N2", "iPr-amd": "N,N'-diisopropylacetamidinate, C8H17N2"}, "about": "A calculated cycle of thermal atomic layer deposition (ALD), in growth on one face of the film itself, so it says nothing of nucleation on another material. Its values are calculated, and use a measurement only where they say so. The precursor and the process may never have been tried, and volatility wasn't calculated. * marks an adsorbed species, (g) a gas and (s) a solid. Formulas show which atoms are joined, and no multiple bonds.", "caveat": "In rev-vdW-DF2's tests of this slab with Cl, CO and an adatom, a finer k-mesh than the energies' moved an energy of adsorption by up to 0.007 eV (0.5%), a wider cell (where the site was the same) by 0.009 eV (0.7%), and more held layers by 0.07 eV (5.0%), where the percentages are of those energies' mean size. The film is taken to be this form of the crystal, though it may grow in another, or be amorphous.", "series": ["Thermal ALD on δ-Ni₂Si(100) with SiH3Cl, in which the metal's precursor changes", "Thermal ALD on δ-Ni₂Si(100) from Ni(iPr-amd)2, in which the co-reactant changes", "Thermal ALD from Ni(iPr-amd)2 and SiH3Cl, in which the film or its face changes"], "conditions": "Ni(iPr-amd)2 at 10 Pa for 2 s, then SiH3Cl at 100 Pa for 10 s, each followed by 5 s in vacuum.", "method": {"slab": "The slab was cut from the crystal at rev-vdW-DF2's lattice (a = 5.016, b = 3.715, c = 7.040 Å), and is 6.9 Å thick, with its lowest 44% of atoms held and Ni outermost. In rev-vdW-DF2 it had the lowest surface energy, by only 1 to 3%, of 57 endings of 9 low-index faces that aren't polar, each in its smallest cell, at chemical potentials midway between those of the film's equilibria with its two neighbouring solids.", "dft": "Plane-wave PAW DFT in our DFT code. Each adsorbed fragment and each step was calculated alone on a slab about 11 to 14 Å wide. Learned potentials proposed poses and paths, and rev-vdW-DF2 gave the structures and the adsorbates' harmonic vibrations. r²SCAN+rVV10, optB88-vdW and RPBE are single points on those. optB88-vdW is close kin to rev-vdW-DF2, so their agreement shows little. RPBE has no dispersion, and can leave a molecule unbound on those structures, which acts as a false barrier to its landing, so its kinetics means little for bulky precursors.", "network": "The steps were listed by rule: the loss of each ligand, the scissions of small fragments, chosen transfers of H and of ligands, and the ways to volatile products. A step outside that list may be faster. A metal complex or silane that any of our cycles doses is taken only in the pose in which it lands, even where a step makes it on the face. Some have a form that is lower by 0.2 to about 2 eV, so such a step can be far too slow. A larger ligand breaks down only by the one or two routes that a rough search with the learned potential PET-MAD found easiest, and takes H in one order. That choice matters: for one Ru precursor, adding other cycles' carbon fragments cut the growth 7 to 600 times, and the precursor's own deposition thousands of times.", "rates": "Harmonic transition-state theory, on the adsorbates' own modes less a saddle's lowest, with those under 50 cm⁻¹ raised to that, and ideal gases with their full entropy. There's no tunnelling, and equivalent paths count once. Diffusion and a molecule's landing in its adsorbed state are assumed to have no barrier. An atom joins or leaves a solid, with no barrier, as a bare adatom. On a flat face a lone one usually lies well above the solid, so the last ligand may leave more easily at a real step or island. A metal atom can also do so with one of the face's O, as at a kink, and in a further run with one halogen. Either can give etching, which may or may not be real. Where DFT's layers of a compound film's own elements, or of Al or Zn, gather into islands, atoms also pass straight between those and the solids, which can speed etching as well as growth, though a step's values are a lone adatom's. Other atoms first have to leave theirs.", "simulation": "Our own mean-field rate equations, with 15 sites a nm² and nothing fitted to measurements, ran from the clean face for up to 100 cycles. Residues can go on building up for thousands, so even a growth that isn't marked as still changing may later fall, or stop. By-products never return, one with a metal, Si or B but no C or H leaves no faster than its vapour pressure in that functional allows (where it isn't also a reactant, and the calculated solids and 100 Pa of O2 can make it up; RPBE's is often many powers of ten above the others', and can give false etching), and the face keeps its structure. In a cycle, residues stay on top and block the face, and a solid that their chemical potentials favour is only noted. The precursor was also run by itself, on the steps that all its cycles on this face share, and once more with its metal's carbides, nitrides, oxides and phosphides free to grow and one atomic layer of the film within reach. Any carbon of its own can also become graphite, with no barrier, in a third such run, and in no other. In those three its own O, and its N except on a nitride, are crowded as its other fragments are. No other solid has a surface of its own, so the model can miss the growth of an oxide that ends a real window. The cycles ended sooner only where they repeated exactly, or were very slow to integrate. Any others are marked as still changing if their deposit varied by over 5% plus 0.005 atoms a nm² in the last 30, unless they swing. A swing's mean can depend on the time steps. The metal and each calculated compound of the film's two elements can grow, with no barrier to nucleation or to mixing, though a bare metal atom reaches a compound only through its pure solid, and one atomic layer of the earlier film can react in each cycle, or in the whole of a reactant's run by itself. Many windows rest on that depth. Si or B that nothing takes up stays adsorbed, so its dose limits itself by assumption. Bare foreign adatoms that are under 1e-20 a site name no solid, unless the face also holds islands of them, or bare carbon chains.", "crowding": "A fragment's binding weakens as in DFT's layers of it, or of one with the same two or more atoms other than H, and steeply beyond the densest, which a small cell can make too sharp for a large ligand. Any other, and NH3, is raised by the layer's spreading pressure times its van der Waals footprint, and if it's volatile by at most its binding. Any attraction in DFT's layers is left out, unless single atoms gather into islands. A gas with a calculated vapour pressure counts as volatile above 1e-4 Pa, a sharp switch that can itself start or stop the growth. Only this cycle's own layers lend their curves, so another cycle on this face may crowd the same fragment differently. A molecule that may lie on top of the layer takes almost no room, so one that evaporates slowly can pile up past a layer. A metal complex's saddle is raised as its reactants are, and any other by the mean of its two sides. There are no hydrogen bonds between unlike species, so NH3 and H2O are hindered too much. In 5678 of our rev-vdW-DF2 calculations of a fragment or a saddle in a layer of another, made after this rule was chosen, the mean rise was 0.52 eV, and 0.80 eV by this rule, whose mean error was 0.50 eV (77% of the rises' mean size). 40% of those layers were of O, CO, Cl or F, and 75% on pure metals. A full layer can jam, since a step's products need their whole size in it, which can give a false lack of growth. Growth can be very sensitive to those sizes: making one residue 7% smaller cut one cycle's a hundredfold, and giving fragments that differ only in H their own sizes, in place of one, moved some onsets by over 200 K, in several functionals alike. The model also assumes that H crowds only H, that bare metal atoms crowd only each other, that a co-reactant's own O, N, halogen, Si, B, Al or Zn species crowd only each other (but for O beside a halide or oxide precursor), and that all the rest crowd each other. In DFT's layers those groups do crowd each other. The assumption stands in for a real layer's defects and for reactions on top of it, so the groups' amounts can add up to more than a real face holds. One further run has a single group. Where a layer was calculated in two cells, and its lone fragment binds more strongly in the wider one than in the narrower, that gain is left out, as is any smaller repulsion."}, "checks_against_measurements": ["This model missed our pass mark against published processes (70% of each outcome right, and temperatures within 50 K, better than guessing their median and 75% in order). So did an earlier version, whose cases guided its changes. It ran at its own doses, on flat faces, and is fitted to no case, but wasn't built blind to any. Growth counted, self-limited or not, at any temperature that the paper tried, unless one foreign solid stayed favoured. The figures are rev-vdW-DF2's. Its new cases are too few for a pass. Of 6 processes that grew the metal, it grew it in 3, but all of those are just old cases with one more dose. In 6 that grew an oxide or a nitride, it grew no metal, but nothing else either. For 7 precursors, its temperatures of decomposition were a mean 219 K from the published ones (42% of the absolute temperature; +162 K with its sign), or 120 K (23%; +40 K) if their carbon can become graphite, against 85 K for guessing their median. Many of the published ones are only upper bounds, and one is disputed. On the old cases, which are no test of the changes, it grew the metal in 19 of the 24 that did (RPBE in 4, and rev-vdW-DF2 in 2 if every adsorbate crowds every other), and wrongly in 3 of the 11 that didn't. It was off by 78 K (16%; +58 K) in 18 lowest reported temperatures of growth, against 47 K for guessing, and by 267 K (50%; +255 K) in 8 of decomposition, or 126 K (24%; +37 K) with graphite, against 86 K. Temperatures outside 50 to 650 °C count as those ends, and without graphite 9 of the 15 precursors didn't decompose below 650 °C. Most of the processes that grew the metal burn the ligands of Ru, Rh or Ir, and none confirms the model's growth from a chloride, or of a silicide or an aluminide.", "Against the tabulated enthalpies of 26 whole reactions of 12 precursors (halides, carbonyls and RuO₄), for each molecule of precursor, the mean absolute error was 1.57 eV (47% of the mean size) in rev-vdW-DF2, 1.59 (47%) in r²SCAN+rVV10, 1.94 (57%) in optB88-vdW and 1.76 (52%) in RPBE. Every one was too far uphill in every method, so the methods' spread doesn't show this error. VASP repeated three of them in all but RPBE, and was a further 0.05 to 0.36 eV uphill (2% to 13% of the error). In rev-vdW-DF2, 93 differences between them of over 0.3 eV (5.1 on average) were 15% off, and 95% had the right sign. So rev-vdW-DF2 missed our pass mark (0.5 eV and 15%). For 3 that burn two precursors' ligands, the mean absolute error was 5.53 eV (8.9% of the mean size) in rev-vdW-DF2, 4.46 (7.1%) in r²SCAN+rVV10, 5.67 (9.1%) in optB88-vdW and 4.88 (7.8%) in RPBE. So rev-vdW-DF2 missed our pass mark (the same).", "Against 15 barriers of small molecules on Ru, Rh, Ir and NiAl, derived from measurements (three are those of functionals that match molecular beams, one of them RPBE), the mean absolute error was 0.41 eV (46% of the mean size) in rev-vdW-DF2, 0.50 (55%) in r²SCAN+rVV10, 0.35 (39%) in optB88-vdW and 0.16 (18%) in RPBE. On average rev-vdW-DF2 put the 7 from the gas 0.56 eV (77%) too low, the 5 splittings on the surface 0.29 eV (31%) too low and the 3 recombinations 0.28 eV (22%) too high. In rev-vdW-DF2, 29 differences between them of over 0.2 eV (0.87 on average) were 58% off, and 86% had the right sign. So rev-vdW-DF2 missed our pass mark (0.2 eV and 25%, with differences under 50% off and 85% right in sign). RPBE met it. Trends between faces are barely tested. No measured case had a halogen, a precursor or a large ligand, or was on Mo or a silicide.", "Against 9 binding energies of H, O and small molecules on Ru, Rh and Ir, derived from measurements, the mean absolute error was 0.33 eV (29% of the mean size) in rev-vdW-DF2, 0.49 (43%) in r²SCAN+rVV10, 0.33 (29%) in optB88-vdW and 0.29 (25%) in RPBE. In rev-vdW-DF2, all of them were too strong. RPBE's error is mostly that of NH₃ and two alkanes, which it binds too weakly or not at all. In rev-vdW-DF2, 7 differences between them of over 0.2 eV (0.61 on average) were 25% off, and 100% had the right sign. So rev-vdW-DF2 missed our pass mark (0.2 eV and 25%, with differences under 50% off and 85% right in sign). Trends between faces are barely tested. No measured case had a halogen, a precursor or a large ligand, or was on Mo or a compound."], "this_network": {"fragments": 89, "steps": {"with a saddle": 128, "with an estimated top": 2, "dropped, since a fragment of theirs falls apart by itself": 1}, "layers": 18}, "how_steps_are_given": "Each functional's list is the reaction energy and the barrier (electronic, in eV), and log10 of the rate constant per second at 200, 300 and 400 °C. All are for the bare face, and count from reactants that lie apart, so crowding changes them. A rate is the constant times each reactant's coverage, and a landing's is for one site at its dose's pressure. The bonds and the prefactor are rev-vdW-DF2's, and the prefactor goes with the electronic barrier at 300 °C. The lists of fastest steps rank only scissions, chosen transfers and desorption, and not additions or most other reverse steps, which may be faster.", "cycle": {"simulation": "rev-vdW-DF2's at 175 °C", "outcome": "self-limited growth, with solid C favoured; a dose converts or removes nearly all of the main solid within reach, so the amounts may depend on that assumed depth", "its last cycle's balance for each Ni atom, to two figures, without traces but with side reactions, which an endless supply of gas can make huge": "Ni(iPr-amd)2(g) + 0.81 SiH3Cl(g) → 0.47 Ni2Si(s) + 0.038 NiSi(s) + 2 CH3CH(CH3)NC(CH3)NC(CH3)CH3(g) + 0.24 SiHCl3(g) + 2.1 H2(g)", "route": "One closed route along that cycle's net flows, for one unit of Ni2Si. Others run beside it, so its net reaction needn't be the balance.", "net": {"reaction": "2 Ni(iPr-amd)2(g) + 3/2 SiH3Cl(g) → Ni2Si(s) + 4 CH3CH(CH3)NC(CH3)NC(CH3)CH3(g) + 1/2 SiHCl3(g) + 4 H2(g)", "electronic energy, and free energy at 200, 300 and 400 °C with each gas at 1 bar, in eV": {"rev-vdW-DF2": [-0.32, -4.84, -5.63, -6.42], "r²SCAN+rVV10": [0.23, -4.29, -5.08, -5.87], "optB88-vdW": [0.11, -4.42, -5.21, -6.0], "RPBE": [-1.43, -5.95, -6.74, -7.53]}, "agreement": "The functionals agree on the sign at 300 °C, where they differ by up to 1.66 eV, or 29% of its mean size.", "by_other_methods": {"about": "Enthalpy at 298 K, partly from measurement. The gases and the solid's free atoms are in each method, in Gaussians, with rev-vdW-DF2's vibrations. The atoms condense by their elements' measured enthalpies of sublimation (CRC Handbook, 2000), and a compound forms from its elements in rev-vdW-DF2. It has no spin–orbit coupling, whose lowering of a heavy atom would put deposition further downhill. No rate or simulation uses it. Against the tabulated enthalpies of 12 reductions of gaseous halides and oxides by H₂, the mean absolute error was 0.46 eV (20% of the mean size) in ωB97M-V, 0.55 (23%) in ωB97M(2) and 0.35 (15%) in CCSD(T). So ωB97M-V missed our pass mark (0.5 eV and 15%). On the 26 reactions by which the slabs' methods were checked, the mean absolute error was 0.72 eV (21% of the mean size) in ωB97M-V, 0.85 (25%) in ωB97M(2) and 0.32 (9.4%) in CCSD(T). On the 3 that burn ligands, the mean absolute error was 1.68 eV (2.7% of the mean size) in ωB97M-V, 1.68 (2.7%) in ωB97M(2) and 0.32 (2.1%) in CCSD(T) (on the 1 that gave a value). No scored case had Rh or Ir. The double hybrid ωB97M(2) can break down on Ni and Co complexes: it gives 4.0 eV for Ni(CO)4 → Ni + 4 CO, over twice CCSD(T)'s 1.9. No scored case had Co.", "enthalpy_at_25_°C_eV": {"ωB97M-V": -0.7, "ωB97M(2)": -0.09}}}, "doses": [{"dose": "Ni(iPr-amd)2", "sum": "2 Ni(iPr-amd)2(g) + 1.161 SiCl* → 0.06452 Ni31Si12(s) + 4 CH3CH(CH3)NC(CH3)NC(CH3)CH3(g) + 0.3871 SiHCl3(g) + 1.806 H2(g)", "steps": [{"step": "Ni(iPr-amd)2(g) → Ni(iPr-amd)2*", "times": "2", "rev-vdW-DF2": [-3.2, 0.0, 3.6, 3.6, 3.6], "r²SCAN+rVV10": [-3.63, 0.0, 3.6, 3.6, 3.6], "optB88-vdW": [-3.41, 0.0, 3.6, 3.6, 3.6], "RPBE": [0.15, 0.15, -7.3, -6.9, -6.6]}, {"step": "Ni(iPr-amd)2* → Ni(iPr-amd)* + iPr-amd*", "times": "2", "note": "Its top is the highest of several saddles.", "rev-vdW-DF2": [-1.84, 7.5, 8.6, 9.4], "r²SCAN+rVV10": [-1.83, 0.83, 5.0, 6.5, 7.6], "optB88-vdW": [-1.7, 7.5, 8.6, 9.3], "RPBE": [-1.78, 9.9, 10.5, 11.0], "bonds_at_the_saddle": "Ni–N 3.41 Å", "log10_prefactor": 13.8}, {"step": "Ni(iPr-amd)* → Ni(CH3CH(CH3)NC(CH3)NC(CH3)CH3)* + H*", "times": "2", "rev-vdW-DF2": [0.1, 0.62, 8.6, 9.6, 10.2], "r²SCAN+rVV10": [0.09, 0.62, 8.6, 9.5, 10.2], "optB88-vdW": [0.21, 0.74, 7.3, 8.5, 9.3], "RPBE": [-0.22, 0.25, 12.5, 12.8, 13.0], "bonds_at_the_saddle": "C–H 1.55 Å", "log10_prefactor": 15.0}, {"step": "Ni(CH3CH(CH3)NC(CH3)NC(CH3)CH3)* → Ni* + CH3CH(CH3)NC(CH3)NC(CH3)CH3*", "times": "2", "rev-vdW-DF2": [0.13, 0.27, 9.4, 10.0, 10.3], "r²SCAN+rVV10": [0.21, 0.33, 8.8, 9.4, 9.8], "optB88-vdW": [0.09, 0.23, 9.8, 10.3, 10.6], "RPBE": [0.13, 0.35, 8.5, 9.2, 9.7], "bonds_at_the_saddle": "Ni–N 2.71 Å", "log10_prefactor": 12.3}, {"step": "iPr-amd* → CH3CH(CH3)NC(CH3)NC(CH3)CH3* + H*", "times": "2", "rev-vdW-DF2": [0.19, 0.95, 4.9, 6.4, 7.4], "r²SCAN+rVV10": [0.11, 0.83, 6.1, 7.4, 8.3], "optB88-vdW": [0.34, 1.12, 3.0, 4.9, 6.1], "RPBE": [0.17, 0.93, 5.0, 6.5, 7.5], "bonds_at_the_saddle": "C–H 1.49 Å", "log10_prefactor": 14.7}, {"step": "CH3CH(CH3)NC(CH3)NC(CH3)CH3* → CH3CH(CH3)NC(CH3)NC(CH3)CH3(g)", "times": "4", "rev-vdW-DF2": [2.45, 2.45, -5.5, -1.1, 2.0], "r²SCAN+rVV10": [2.8, 2.8, -9.2, -4.1, -0.6], "optB88-vdW": [2.47, 2.47, -5.7, -1.2, 1.9], "RPBE": [0.6, 0.6, 13.0, 13.1, 13.1], "log10_prefactor": 20.5}, {"step": "SiCl* → Cl* + Si*", "times": "0.7742", "rev-vdW-DF2": [-0.21, 0.32, 8.9, 9.5, 9.9], "r²SCAN+rVV10": [-0.26, 0.32, 9.0, 9.6, 10.0], "optB88-vdW": [-0.17, 0.35, 8.6, 9.2, 9.7], "RPBE": [0.03, 0.52, 6.8, 7.8, 8.4], "bonds_at_the_saddle": "Si–Cl 2.28 Å", "log10_prefactor": 12.3}, {"step": "SiCl* + Cl* → SiCl2*", "times": "0.3871", "rev-vdW-DF2": [0.13, 0.24, 9.9, 10.3, 10.6], "r²SCAN+rVV10": [0.01, 0.18, 10.5, 10.8, 11.1], "optB88-vdW": [0.16, 0.25, 9.8, 10.2, 10.5], "RPBE": [0.35, 0.44, 7.7, 8.5, 9.1], "bonds_at_the_saddle": "Si–Cl 2.75 Å", "log10_prefactor": 12.4}, {"step": "SiCl2* + Cl* → SiCl3*", "times": "0.3871", "rev-vdW-DF2": [0.22, 0.44, 7.8, 8.7, 9.2], "r²SCAN+rVV10": [0.31, 0.43, 7.9, 8.7, 9.3], "optB88-vdW": [0.08, 0.44, 7.7, 8.6, 9.2], "RPBE": [0.03, 0.42, 8.0, 8.8, 9.3], "bonds_at_the_saddle": "Si–Cl 2.92 Å", "log10_prefactor": 12.5}, {"step": "SiCl3* + H* → SiHCl3*, with no saddle by assumption", "times": "0.3871", "note": "Many starts of SiHCl3* fell apart as they relaxed on the learned potential PET-MAD, so the simulation lets it split and rejoin with no saddle, beside any path that has one. DFT didn't test that.", "reaction_energy_eV": {"rev-vdW-DF2": 0.25, "r²SCAN+rVV10": 0.22, "optB88-vdW": 0.24, "RPBE": 0.23}}, {"step": "SiHCl3* → SiHCl3(g)", "times": "0.3871", "rev-vdW-DF2": [1.57, 1.57, 0.3, 3.1, 5.0], "r²SCAN+rVV10": [1.81, 1.81, -2.3, 1.0, 3.2], "optB88-vdW": [1.52, 1.52, 0.9, 3.6, 5.4], "RPBE": [0.62, 0.62, 10.4, 11.4, 12.1], "log10_prefactor": 16.9}, {"step": "2 H* → H2*", "times": "1.806", "rev-vdW-DF2": [-0.04, 0.4, 9.3, 10.1, 10.7], "r²SCAN+rVV10": [-0.05, 9.7, 10.4, 10.9], "optB88-vdW": [-0.09, 0.4, 9.4, 10.2, 10.7], "RPBE": [-0.01, 0.47, 8.7, 9.6, 10.2], "bonds_at_the_saddle": "H–H 1.59 Å", "log10_prefactor": 13.7}, {"step": "H2* → H2(g)", "times": "1.806", "rev-vdW-DF2": [0.58, 0.58, 9.0, 9.9, 10.6], "r²SCAN+rVV10": [0.73, 0.73, 7.4, 8.6, 9.5], "optB88-vdW": [0.52, 0.52, 9.7, 10.5, 11.1], "RPBE": [11.2, 11.7, 12.1], "log10_prefactor": 15.0}, {"step": "Ni* → Ni(s)", "times": "2", "reaction_energy_eV": {"rev-vdW-DF2": -0.06, "r²SCAN+rVV10": -0.2, "optB88-vdW": -0.02, "RPBE": 0.08}}, {"step": "1/2 Ni(s) + Si* → 1/2 NiSi2(s)", "times": "4", "reaction_energy_eV": {"rev-vdW-DF2": -0.05, "r²SCAN+rVV10": -0.16, "optB88-vdW": -0.03, "RPBE": 0.04}}, {"step": "0.62 NiSi2(s) → 0.02 Ni31Si12(s) + Si*", "times": "3.226", "reaction_energy_eV": {"rev-vdW-DF2": -0.24, "r²SCAN+rVV10": -0.12, "optB88-vdW": -0.25, "RPBE": -0.32}}]}, {"dose": "SiH3Cl", "sum": "0.06452 Ni31Si12(s) + 3/2 SiH3Cl(g) → Ni2Si(s) + 0.1129 SiHCl3(g) + 2.194 H2(g) + 1.161 SiCl*", "steps": [{"step": "SiH3Cl(g) → SiH3Cl*", "times": "3/2", "rev-vdW-DF2": [-1.84, 0.0, 5.0, 5.0, 4.9], "r²SCAN+rVV10": [-2.12, 0.0, 5.0, 5.0, 4.9], "optB88-vdW": [-1.7, 0.0, 5.0, 5.0, 4.9], "RPBE": [-1.07, 0.0, 5.0, 5.0, 4.9]}, {"step": "SiH3Cl* → SiH2Cl* + H*", "times": "3/2", "rev-vdW-DF2": [-0.38, 0.04, 12.9, 13.0, 13.0], "r²SCAN+rVV10": [-0.49, 0.04, 12.9, 13.0, 13.0], "optB88-vdW": [-0.24, 0.05, 12.8, 12.9, 12.9], "RPBE": [0.05, 12.8, 12.9, 12.9], "bonds_at_the_saddle": "Si–H 2.10 Å", "log10_prefactor": 13.3}, {"step": "SiH2Cl* → SiHCl* + H*", "times": "3/2", "rev-vdW-DF2": [0.29, 0.3, 10.7, 11.2, 11.6], "r²SCAN+rVV10": [0.35, 0.35, 10.1, 10.8, 11.3], "optB88-vdW": [0.3, 0.33, 10.4, 10.9, 11.3], "RPBE": [0.25, 0.28, 10.9, 11.4, 11.7], "bonds_at_the_saddle": "Si–H 2.27 Å", "log10_prefactor": 13.9}, {"step": "SiHCl* → SiCl* + H*", "times": "3/2", "rev-vdW-DF2": [0.13, 0.24, 11.1, 11.5, 11.8], "r²SCAN+rVV10": [0.31, 0.31, 10.4, 11.0, 11.4], "optB88-vdW": [0.12, 0.28, 10.7, 11.2, 11.5], "RPBE": [-0.11, 0.21, 11.4, 11.8, 12.0], "bonds_at_the_saddle": "Si–H 2.22 Å", "log10_prefactor": 13.6}, {"step": "SiCl* → Cl* + Si*", "times": "0.2258", "values": "as above"}, {"step": "2/7 Ni31Si12(s) + Si* → 31/7 Ni2Si(s)", "times": "0.2258", "reaction_energy_eV": {"rev-vdW-DF2": -0.79, "r²SCAN+rVV10": -0.94, "optB88-vdW": -0.69, "RPBE": -0.68}}, {"step": "SiCl* + Cl* → SiCl2*", "times": "0.1129", "values": "as above"}, {"step": "SiCl2* + Cl* → SiCl3*", "times": "0.1129", "values": "as above"}, {"step": "SiCl3* + H* → SiHCl3*, with no saddle by assumption", "times": "0.1129", "values": "as above"}, {"step": "SiHCl3* → SiHCl3(g)", "times": "0.1129", "values": "as above"}, {"step": "2 H* → H2*", "times": "2.194", "values": "as above"}, {"step": "H2* → H2(g)", "times": "2.194", "values": "as above"}]}]}, "competing_reactions": {"fastest_steps_of_each_reactant_and_ligand": {"Ni(iPr-amd)2*": [{"step": "Ni(iPr-amd)2* → Ni(iPr-amd)* + iPr-amd*", "values": "as above"}, {"step": "Ni(iPr-amd)2* → Ni(CH3CH(CH3)NC(CH3)NC(CH3)CH3)(iPr-amd)* + H*", "rev-vdW-DF2": [-0.75, 0.9, 4.4, 5.8, 6.9], "r²SCAN+rVV10": [-0.74, 0.92, 4.2, 5.7, 6.7], "optB88-vdW": [-0.54, 0.97, 3.7, 5.2, 6.3], "RPBE": [-0.34, 1.11, 2.2, 4.0, 5.3], "bonds_at_the_saddle": "C–H 1.70 Å", "log10_prefactor": 13.7}, {"step": "Ni(iPr-amd)2* + H* → Ni(iPr-amd)* + HiPr-amd*", "note": "Its top isn't a converged saddle, but is held where a learned potential's was.", "rev-vdW-DF2": [-1.86, 0.6, 2.9, 4.6], "r²SCAN+rVV10": [-1.86, 1.45, -0.6, 1.9, 3.7], "optB88-vdW": [-1.7, 1.45, -0.6, 1.9, 3.7], "RPBE": [-1.98, 1.58, -2.0, 0.7, 2.7], "log10_prefactor": 14.6}, {"step": "Ni(iPr-amd)2* → Ni(iPr-amd)2(g)", "rev-vdW-DF2": [3.2, 3.2, -11.6, -5.8, -1.7], "r²SCAN+rVV10": [3.63, 3.63, -16.3, -9.6, -5.0], "optB88-vdW": [3.41, 3.41, -13.9, -7.7, -3.3], "RPBE": [-0.15, 0.0, 13.0, 13.1, 13.1], "log10_prefactor": 22.3}], "SiH3Cl*": [{"step": "SiH3Cl* → SiH2Cl* + H*", "values": "as above"}, {"step": "SiH3Cl* → SiH3* + Cl*", "rev-vdW-DF2": [-0.56, 0.6, 6.5, 7.6, 8.4], "r²SCAN+rVV10": [-0.7, 0.62, 6.4, 7.5, 8.3], "optB88-vdW": [-0.46, 0.64, 6.1, 7.3, 8.1], "RPBE": [-0.43, 0.66, 5.9, 7.1, 7.9], "bonds_at_the_saddle": "Si–Cl 3.14 Å", "log10_prefactor": 12.9}, {"step": "SiH3Cl* → SiH3Cl(g)", "rev-vdW-DF2": [1.84, 1.84, -2.5, 0.9, 3.2], "r²SCAN+rVV10": [2.12, 2.12, -5.4, -1.6, 1.1], "optB88-vdW": [1.7, 1.7, -1.0, 2.1, 4.2], "RPBE": [1.07, 1.07, 5.8, 7.7, 9.0], "log10_prefactor": 17.0}], "iPr-amd*": [{"step": "iPr-amd* → CH3CH(CH3)NC(CH3)NC(CH3)CH3* + H*", "values": "as above"}]}, "the_precursor_alone": {"about": "One dose and purge of the precursor on the clean face at 400 °C, in rev-vdW-DF2's simulation.", "gases_given_off_less_taken_up_per_nm2": {"CH3CH(CH3)NC(CH3)NC(CH3)CH3(g)": 1300, "H2(g)": 760, "Ni(iPr-amd)2(g)": -680, "C2H2(g)": 51, "HCN(g)": 37, "CH2CNH(g)": 0.39, "CH3C(CH2)NC(CH3)NC(CH3)CH3(g)": 0.051}, "left_on_each_nm2": {"C2*": 4.9, "Ni*": 3.9}, "one_of_its_routes": "Ni(iPr-amd)2(g) → Ni(s) + 2 CH3CH(CH3)NC(CH3)NC(CH3)CH3(g) + H2(g)", "steps": [{"step": "Ni(iPr-amd)2(g) → Ni(iPr-amd)2*", "values": "as above"}, {"step": "Ni(iPr-amd)2* → Ni(iPr-amd)* + iPr-amd*", "values": "as above"}, {"step": "Ni(iPr-amd)* → Ni(CH3CH(CH3)NC(CH3)NC(CH3)CH3)* + H*", "times": "2", "values": "as above"}, {"step": "Ni(CH3CH(CH3)NC(CH3)NC(CH3)CH3)* → Ni* + CH3CH(CH3)NC(CH3)NC(CH3)CH3*", "times": "2", "values": "as above"}, {"step": "Ni* + iPr-amd* → Ni(iPr-amd)*", "rev-vdW-DF2": [-0.05, 0.47, 7.7, 8.5, 9.2], "r²SCAN+rVV10": [-0.2, 0.39, 8.6, 9.3, 9.8], "optB88-vdW": [0.04, 0.56, 6.8, 7.8, 8.5], "RPBE": [0.25, 0.45, 8.0, 8.8, 9.4], "bonds_at_the_saddle": "Ni–N 2.84 Å", "log10_prefactor": 12.7}, {"step": "CH3CH(CH3)NC(CH3)NC(CH3)CH3* → CH3CH(CH3)NC(CH3)NC(CH3)CH3(g)", "times": "2", "values": "as above"}, {"step": "2 H* → H2*", "values": "as above"}, {"step": "H2* → H2(g)", "values": "as above"}, {"step": "Ni* → Ni(s)", "values": "as above"}]}, "by_thermodynamics": {"about": "Each reactant's most favourable overall reaction by itself or with the film, whatever its rate, among the calculated solids and this network's gases, by rev-vdW-DF2's free energy at 300 °C.", "Ni(iPr-amd)2": {"reaction": "15 Ni2Si(s) + Ni(iPr-amd)2(g) → Ni31Si12(s) + Si3N4(s) + 15/2 C(s) + 17/2 CH4(g)", "electronic energy, and free energy at 200, 300 and 400 °C with each gas at 1 bar, in eV": {"rev-vdW-DF2": [-9.05, -14.15, -15.05, -15.93], "r²SCAN+rVV10": [-9.67, -14.78, -15.68, -16.55], "optB88-vdW": [-9.97, -15.07, -15.97, -16.85], "RPBE": [-8.46, -13.56, -14.46, -15.34]}, "agreement": "The functionals agree on the sign at 300 °C, where they differ by up to 1.51 eV, or 10% of its mean size."}, "SiH3Cl": {"reaction": "3/4 Ni2Si(s) + SiH3Cl(g) → 3/2 NiSi(s) + 1/4 SiCl4(g) + 3/2 H2(g)", "electronic energy, and free energy at 200, 300 and 400 °C with each gas at 1 bar, in eV": {"rev-vdW-DF2": [-0.48, -0.79, -0.85, -0.9], "r²SCAN+rVV10": [-0.42, -0.73, -0.79, -0.85], "optB88-vdW": [-0.39, -0.7, -0.75, -0.81], "RPBE": [-0.24, -0.56, -0.61, -0.67]}, "agreement": "The functionals agree on the sign at 300 °C, where they differ by up to 0.24 eV, or 32% of its mean size."}}, "decomposition_in_the_gas": {"method": "Single points in Gaussian bases in our DFT code, on PBE0-D3(BJ) structures, for the single steps that a search with the learned potential OrbMol-v2 found likeliest. Saddles have transition-state theory's rates, and bonds that break without one a ceiling, from rejoining at every collision. The rates are for 10 Pa of the vapour in 100 Pa of N2, and are forward ones alone, so less is lost where the products rejoin. Surfaces, chains and routes of several steps aren't counted, and can be far faster. Against 5 measured rates of silanes' and aluminium alkyls' eliminations at high pressure, the rates were off by a mean factor of 18.1 in ωB97M-V, 19.8 in PBE0-D3(BJ) and 86.0 in r²SCAN-D4. As free-energy barriers, in ωB97M-V, 8 differences between them of over 0.2 eV (0.68 on average) were 29% off, and 100% had the right sign. So ωB97M-V missed our pass mark (tenfold, with differences under 50% off and 85% right in sign). No transition metal's rate was checked, nor the slowing at low pressure. These rates aren't in the simulation.", "Ni(iPr-amd)2": {"no_result": "It isn't given here."}, "SiH3Cl": {"fastest_at_400_°C": "SiH3Cl → SiHCl + H2", "log10 of the calculated channels' forward rate per second at 200, 300 and 400 °C": {"ωB97M-V": [-16.1, -11.2, -7.7], "PBE0-D3(BJ)": [-14.9, -10.2, -6.9], "r²SCAN-D4": [-14.4, -9.8, -6.6], "ωB97M(2)": [-17.2, -12.1, -8.5], "CCSD(T)": [-16.5, -11.5, -8.0]}}}}, "simulated_growth": {"about": "Simulated every 25 °C. Growth is the metal's atoms a nm² in the last cycle, and counts from 0.15. It's unlimited, as in chemical vapour deposition, if it's over 30 or if a dose of the precursor by itself still deposits over a quarter as much after 200 to 1,900 s of it, on the shared steps, which lack any traps or routes that this cycle's add. That deposit may then still be changing, by tenfold or more. What one reactant deposits otherwise is named at about that share, and etching is a net loss of the metal. Such rates assume an endless supply of gas. Self-limited growth needn't be saturated, since the cycle may clear the residues that stop a reactant by itself. A window is where growth is self-limited, the metal's share of the deposit is within 9 at.% of the film's, the precursor doesn't go on depositing with its residues, and no foreign solid is named. One is named only if it's favoured at the end of every dose (in unlimited growth, of the precursor's), among the elements and the incomplete set of compounds, nearly all binary, that were calculated. The face also has to hold over one atom a nm² of each of its foreign elements, even if only in whole ligands, so a solid may be favoured within a window too. Of several, the one that gains most for each of its atoms is named, though another may be more stable. All four functionals put every checked deposition from a halide, a carbonyl or RuO4 too far uphill, by about half of its enthalpy's mean size, so a lack of growth, or etching, may be false even where they agree.", "doubt": "Any metal from the precursor by itself grows at this compound face's rates, though it would soon cover the face, so such growth may be false. The precursor's carbon has no sink in the model's main runs, so any that stays shuts the face, and limits the growth by assumption. A lack of deposition by the precursor alone, or a window's upper end, is therefore no sign that it's stable. In the other limit, if its carbon can also become graphite with no barrier, which may be too easy, the precursor alone first goes on depositing at 200 °C in rev-vdW-DF2. Only bare C atoms and chains become graphite, so any other fragments can jam the face, and delay that by over 100 K. Growth counts as self-limited at 175 to 200 °C in optB88-vdW, though it's unlimited at a lower temperature. Only thresholds tell the two apart, so it may still rise in step with the dose. At 100, 150 to 200 and 300 °C in optB88-vdW the cycles don't settle, but swing, and their mean is given. Such swings need the model's uniform layer, and may not be real. In rev-vdW-DF2 at 175 to 300 °C a dose converts or removes nearly all of the main solid in the one layer within reach, so with a deeper reach it might go on. Near or below the simulated amounts of Si* and SiCl*, DFT's layers rebuild the face or react, so their saturation is unsure, and a real face may go on reacting.", "rev-vdW-DF2": {"outcomes": {"50 to 75 °C": "no growth of Ni2Si, with solid C favoured", "100 °C": "self-limited growth, off the film's composition, with solid C favoured", "125 °C": "self-limited growth, with solid C favoured", "150 °C": "no growth of Ni2Si, with solid C favoured", "175 °C": "self-limited growth, with solid C favoured; a dose converts or removes nearly all of the main solid within reach, so the amounts may depend on that assumed depth", "200 to 225 °C": "self-limited growth, off the film's composition, with solid C favoured; a dose converts or removes nearly all of the main solid within reach, so the amounts may depend on that assumed depth", "250 to 300 °C": "unlimited growth, off the film's composition, with solid C favoured; a dose converts or removes nearly all of the main solid within reach, so the amounts may depend on that assumed depth", "325 to 375 °C": "unlimited growth, off the film's composition, with solid C favoured", "400 to 650 °C": "unlimited growth, off the film's composition, with solid C favoured; the precursor by itself deposits more if its residues can form Ni3C (which is unstable to its elements at 300 °C, and so stands for an impure film)"}, "°C": [100, 150, 200, 250, 300, 350, 400], "Ni in a cycle": [2.4, 0.098, 27, 22, 100, 170, 680], "Si in a cycle": [2.5, 0, 27, 22, 200, 350, 1400], "Ni from the precursor alone, with no sink for its carbon": [0.029, 0.029, 0.65, 10, 73, 220, 700], "the same if its residues can form solids": [0.029, 0.031, 0.86, 12, 66, 240, 880], "Ni from the precursor alone, if its residues can form solids, and its carbon graphite, with no barrier": [0.029, 0.032, 0.86, 12, 47, 230, 900], "still_changing_in_the_last_cycle": "50 to 75, 150, 200 to 225 and 275 °C", "earlier_cycles_that_did_grow_where_the_last_doesn't,_if_ten_or_more": {"50 °C": 52, "75 °C": 45, "150 °C": 42}, "C left in broken ligands by its first dose": [16, 15, 16, 15, 14, 9.9, 9.8], "at_75_°C_where_the_cycles_give_no_growth": {"left_on_each_nm2": {"NiCl2*": 3.7, "Ni*": 2.2, "CH2C(CH2)NC(CH3)NC(CH2)CH2*": 1.7, "SiCl*": 0.28}, "most_limiting_step": "Ni(iPr-amd)2* → Ni(iPr-amd)* + iPr-amd*, in the dose and purge of Ni(iPr-amd)2. Its barrier on the bare face is 0.59 eV. Made ten times faster both ways, it raises the growth a few cycles later from 0.092 to 0.71, the most of 6 tried that pile up no residue. Over the last 20 of 200 more cycles the mean growth is 0.17 with that haste, and 0.053 without."}}, "r²SCAN+rVV10": {"outcomes": {"50 °C": "no growth of Ni2Si", "75 °C": "no growth of Ni2Si, with solid C favoured", "100 to 150 °C": "no growth of Ni2Si, with solid SiC favoured", "175 to 225 °C": "no growth of Ni2Si, with solid C favoured", "250 °C": "no growth of Ni2Si, with solid SiC favoured", "275 to 650 °C": "unlimited growth, off the film's composition, with solid C favoured; the precursor by itself deposits more if its residues can form Ni3C (which is unstable to its elements at 300 °C, and so stands for an impure film)"}, "°C": [100, 150, 200, 250, 300, 350, 400], "Ni in a cycle": [0, 0, 0.0079, 0.14, 2.5, 5.7, 18], "Si in a cycle": [0, 0, 0, 0.28, 5.0, 11, 36], "Ni from the precursor alone, with no sink for its carbon": [0, 0, 0, 0.086, 1.2, 5.8, 17], "the same if its residues can form solids": [0, 0, 0, 0.14, 1.5, 8.4, 22], "Ni from the precursor alone, if its residues can form solids, and its carbon graphite, with no barrier": [0, 0, 0, 0.13, 1.4, 7.8, 40], "C left in broken ligands by its first dose": [16, 16, 15, 15, 15, 12, 13], "at_250_°C_where_the_cycles_give_no_growth": {"left_on_each_nm2": {"SiCl*": 8.5, "Si*": 3.7, "CH2C(CH)NC(CH3)NC(CH2)CH2*": 1.8, "C2*": 0.4}, "most_limiting_step": "CH3CH(CH3)NC(CH3)NC(CH3)CH3* → CH3CH(CH3)NC(CH3)NC(CH3)CH3(g), in the dose and purge of Ni(iPr-amd)2. Its barrier on the bare face is 2.80 eV. Made ten times faster both ways, it raises the growth a few cycles later from 0.14 to 0.85, the most of 32 tried that pile up no residue. Over the last 20 of 200 more cycles the mean growth is 0.74 with that haste, and 0.14 without."}}, "optB88-vdW": {"outcomes": {"50 to 75 °C": "unlimited growth, off the film's composition", "100 to 125 °C": "unlimited growth, off the film's composition, with solid C favoured", "150 °C": "unlimited growth, off the film's composition, with solid C favoured; a dose converts or removes nearly all of the main solid within reach, so the amounts may depend on that assumed depth", "175 to 200 °C": "self-limited growth, with solid C favoured; a dose converts or removes nearly all of the main solid within reach, so the amounts may depend on that assumed depth", "225 to 275 °C": "unlimited growth, off the film's composition, with solid C favoured; a dose converts or removes nearly all of the main solid within reach, so the amounts may depend on that assumed depth", "300 to 650 °C": "unlimited growth, off the film's composition, with solid C favoured"}, "°C": [100, 150, 200, 250, 300, 350, 400], "Ni in a cycle": [0.5, 33, 27, 68, 160, 490, 2000], "Si in a cycle": [0.54, 7.2, 20, 110, 320, 980, 4000], "Ni from the precursor alone, with no sink for its carbon": [12, 4.7, 3.7, 28, 180, 510, 2000], "Ni from the precursor alone, if its residues can form solids, and its carbon graphite, with no barrier": [12, 4.7, 3.7, 28, 190, 500, 2100], "still_changing_in_the_last_cycle": "125 °C", "where_the_layer_swings_from_cycle_to_cycle_so_that_the_last_ones'_mean_is_given": "100, 150 to 200 and 300 °C", "C left in broken ligands by its first dose": [18, 18, 18, 18, 18, 8.5, 7.9]}, "RPBE": {"outcomes": {"50 to 650 °C": "no growth of Ni2Si"}, "°C": [100, 150, 200, 250, 300, 350, 400], "Ni in a cycle": [0, 0, 0, 0, 0, 0, 0], "Si in a cycle": [0, 0, 0, 0, 0, 0, 0], "Ni from the precursor alone, with no sink for its carbon": [0, 0, 0, 0, 0, 0, 0], "Ni from the precursor alone, if its residues can form solids, and its carbon graphite, with no barrier": [0, 0, 0, 0, 0, 0, 0], "C left in broken ligands by its first dose": [0, 0, 0, 0, 0, 0, 0], "at_400_°C_where_the_cycles_give_no_growth": {"left_on_each_nm2": {"Si*": 17}, "most_limiting_step": "Ni(iPr-amd)2* → Ni(iPr-amd)* + iPr-amd*, in the dose and purge of Ni(iPr-amd)2. Its barrier on the bare face is 0.37 eV. Made ten times faster both ways, it raises the growth a few cycles later from 5.3e-08 to 5e-07, the most of 15 tried that pile up no residue. Over the last 20 of 200 more cycles the mean growth is 5e-07 with that haste, and 5.3e-08 without."}}, "rev-vdW-DF2, if every adsorbate crowds every other": {"50 to 600 °C": "no growth of Ni2Si", "625 to 650 °C": "no growth of Ni2Si; the precursor by itself deposits more if its residues can form Ni3C (which is unstable to its elements at 300 °C, and so stands for an impure film)"}, "rev-vdW-DF2, if a metal atom can join or leave the film with one halogen, as at a kink": {"50 to 75 °C": "no growth of Ni2Si, with solid C favoured", "100 °C": "self-limited growth, off the film's composition, with solid C favoured", "125 °C": "self-limited growth, with solid C favoured", "150 °C": "no growth of Ni2Si, with solid C favoured", "175 °C": "self-limited growth, with solid C favoured; a dose converts or removes nearly all of the main solid within reach, so the amounts may depend on that assumed depth", "200 to 225 °C": "self-limited growth, off the film's composition, with solid C favoured; a dose converts or removes nearly all of the main solid within reach, so the amounts may depend on that assumed depth", "250 to 300 °C": "unlimited growth, off the film's composition, with solid C favoured; a dose converts or removes nearly all of the main solid within reach, so the amounts may depend on that assumed depth", "325 to 375 °C": "unlimited growth, off the film's composition, with solid C favoured", "400 to 650 °C": "unlimited growth, off the film's composition, with solid C favoured; the precursor by itself deposits more if its residues can form Ni3C (which is unstable to its elements at 300 °C, and so stands for an impure film)"}}, "one_simulated_cycle": {"about": "Cycle 100 of rev-vdW-DF2's simulation at 175 °C, on each nm². Only the largest amounts are given.", "doses": [{"dose": "Ni(iPr-amd)2", "gases_given_off_less_taken_up": {"CH3CH(CH3)NC(CH3)NC(CH3)CH3(g)": 50, "Ni(iPr-amd)2(g)": -25, "H2(g)": 23, "SiHCl3(g)": 1.5, "SiCl2(g)": 0.95, "SiH3Cl(g)": 0.84, "HCl(g)": 0.019}, "left_after_its_purge": {"CH2C(CH)NC(CH3)NC(CH2)CH2*": 1.6, "NiCl*": 1.4, "SiN(C(CH3)(NCH(CH3)2))(CH(CH3)2)*": 0.81, "NiCl2*": 0.73, "Cl*": 0.32, "CH2C(CH2)NC(CH3)NC(CH2)CH2*": 0.24}, "change_in_solids": {"Ni3Si(s)": 7.7, "Ni2Si(s)": -4.5, "NiSi(s)": -0.38, "Ni31Si12(s)": 0.32, "Ni3Si2(s)": -0.089}}, {"dose": "SiH3Cl", "gases_given_off_less_taken_up": {"H2(g)": 30, "SiH3Cl(g)": -21, "SiHCl3(g)": 4.6, "CH3CH(CH3)NC(CH3)NC(CH3)CH3(g)": 0.82, "CH3C(CH2)NC(CH3)NC(CH3)CH3(g)": 0.062, "SiH2Cl2(g)": 0.046, "HCl(g)": 0.013}, "left_after_its_purge": {"SiCl*": 10, "CH2C(CH)NC(CH3)NC(CH2)CH2*": 1.8, "CH2C(CH2)NC(CH3)NC(CH2)CH2*": 0.065}, "change_in_solids": {"Ni2Si(s)": 16, "Ni3Si(s)": -7.7, "NiSi(s)": 1.3, "Ni3Si2(s)": 0.32, "Ni31Si12(s)": -0.32}}]}, "simulated_window_up_to_400_°C": {"rev-vdW-DF2": "none", "r²SCAN+rVV10": "none", "optB88-vdW": "none", "RPBE": "none", "agreement": "No functional has one.", "rev-vdW-DF2, if every adsorbate crowds every other": "none", "rev-vdW-DF2, if a metal atom can join or leave the film with one halogen, as at a kink": "none", "self-limited growth, without the window's other conditions": {"rev-vdW-DF2": "100 to 125 and 175 to 225 °C", "r²SCAN+rVV10": "none", "optB88-vdW": "175 to 200 °C", "RPBE": "none"}}}